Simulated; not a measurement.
{"formula": "Sc2Te3", "space_group": "Fddd", "property": "point defect", "of": {"defect": "N on Te's site", "site": ["Te", "16e", 0.378, 0.125, 0.125]}, "method": {"name": "r²SCAN+rVV10 supercell at one k-point, searched from several starting structures in PBEsol, corrected for its size, and set against HSE06's band edges, with the energies of the states that are stable or nearly so from a larger supercell of 120 atoms", "program": "VASP 6.6.1, with our DFT code for the band edges and the permittivity, and pydefect 0.10.1 for the correction", "known_error": "Twenty-four acceptors' levels were 0.26 eV from measured ones on average, and mostly too deep; formation energies were 0.5 eV off for Schottky and Frenkel pairs, nearly all in halides, and a like calculation of neutral oxygen vacancies was 0.8 eV off; those tests had no larger supercell, with which 21 acceptors' error fell from 0.22 to 0.16 eV."}, "notes": ["N₂ is taken as no richer than at 1000 K and 1 bar, and all else is at 0 K.", "Only the nearest neighbours are listed, so longer bonds may be left out. An element's sites are numbered in the order in which the structure lists them.", "The remaining notes are on the crystal's structure and ground state.", "With spin–orbit coupling a gap in r²SCAN+rVV10 is usually too narrow, so it needn't be nearer the real one than the gap without."], "caution": "Some of these results are doubtful; see the notes after them.", "structure": {"origin_choice": 2, "cell": {"a": 8.255, "b": 11.661, "c": 24.681}, "sites": [["Sc", "16g", 0.125, 0.125, 0.0428], ["Sc", "16g", 0.125, 0.125, 0.3746], ["Te", "16e", 0.378, 0.125, 0.125], ["Te", "32h", 0.1247, 0.3749, 0.5419]], "relaxed_in": "r²SCAN+rVV10", "starting_structure": "a measured one from the Crystallography Open Database"}, "values": {"host_band_gap_eV": 0.6, "stable_charges": [0, -1], "transition_levels": [{"charges": "0/-1", "above_valence_band_eV": 0.01, "below_conduction_band_eV": 0.59, "kind": "shallow acceptor"}], "formation_energy_with_fermi_level_at_valence_band_top_eV": {"0": 1.77, "-1": 1.78}, "formation_energy_with_fermi_level_in_mid_gap_eV": 1.48, "growth_for_these_energies": {"favours_the_defect": "most", "chemical_potentials_from_elements_at_0_K_eV": {"N": -1.03, "Te": -0.08}, "in_equilibrium_with": ["N₂ gas at 1000 K and 1 bar", "solid ScN from the Materials Project"]}}, "ground_state": {"method": "r²SCAN+rVV10", "program": "our DFT code", "energy_above_hull_meV_per_atom": 0, "magnetic_order": "none"}, "notes_on_the_results": {"notes": ["Charges from +1 to −1 were calculated, in a supercell of 60 atoms whose images lie 11.7 Å apart. There, at one mean-value k-point, away from Γ, VASP relaxed 46 defect structures with PBEsol, and then, with r²SCAN+rVV10, the best at each charge that the defect held. A relaxation stops, often at its first step in the second functional, once it is predicted to gain under 4 meV more in the first or 8 meV in the second, and that gain is counted. One that runs out of steps may have up to 50 meV left. The size correction (after Kumagai and Oba) uses a static permittivity of 22 to 23 by axis, from our DFT code's perturbation theory with r²SCAN. That functional gives this crystal a direct gap of only 0.26 eV, so the permittivity is a rough one, from a coarse k-mesh that avoids the points of high symmetry. Each of two sites of Te had its own search through the charges. The numbers here are for the site Te1, on which the defect costs least in r²SCAN+rVV10, to within 0.05 eV, at a charge of −1.", "Aligned by the mean electrostatic potential, HSE06's valence-band top lies 0.14 eV below r²SCAN+rVV10's, and its conduction-band bottom 0.22 eV above r²SCAN+rVV10's, whose gap is 0.24 eV with the supercell's settings. Spin–orbit coupling is left out, and may narrow that gap by up to a few tenths of an eV. Unless it is said below, a deep level stays put while those edges move, so its depth changes by that edge's shift.", "With r²SCAN+rVV10, VASP also relaxed the states that are stable or nearly so in a larger supercell, of 120 atoms whose images lie 16.0 Å apart, and corrected them likewise. That changed their energies by +0.05 eV at −1. The results include those changes, while the structures and any other state's energy are the first cell's. Counting from the valence-band top, the first cell alone gave (0/−1) shallow, under 0.01 eV from the valence-band top by a hydrogen-like model.", "The level (0/−1) is shallow: no deeper state of its hole was found by a search that began in PBEsol, and a hydrogen-like model with a calculated band mass of 0.28 free-electron masses binds it by under 0.01 eV.", "At a charge of −1, it has 3 Sc at 2.00 Å, where Te had 4 Sc at 2.91 Å (of which 1 Sc is now 3.84 Å away), and lies 1.0 Å off the site.", "The levels on the other site are only for information, and are from r²SCAN+rVV10's energies in the first supercell, counted from HSE06's valence-band top. On Te2 it costs 0.14 eV more in mid-gap, and has (0/−1) shallow, under 0.01 eV from the valence-band top by a hydrogen-like model.", "With the Fermi level at the valence-band top, the formation energy is 3.40 eV at a charge of +1. By these runs that charge is never stable, and in a larger cell the defect may not keep it.", "Another form of this crystal is 1 meV per atom lower, so this one may be unstable to a distortion that this supercell can't hold.", "The remaining notes are on the crystal's structure and ground state.", "In r²SCAN+rVV10, a gap as narrow as this crystal's is often half the real one, or less."]}, "run_times": {"this_property": ["Our DFT code, r²SCAN single point (20 atoms, 25 k-points): 12 s on 4 vCPUs (AMD EPYC).", "Our DFT code, r²SCAN single point (20 atoms, 96 k-points): 12 s on 16 vCPUs (AMD EPYC).", "Our DFT code, r²SCAN single point with band energies, 2 runs (20 atoms, 48 k-points): 14 s (bands at 18 k-points) and 26 s (bands at 63 k-points) on 16 vCPUs (AMD EPYC).", "Our DFT code, HSE06 single point with band energies, 2 runs (20 atoms, 32 k-points): 2.6 min (bands at 4 k-points) and 3.7 min (bands at 1 k-point) on 32 vCPUs (AMD EPYC).", "Our DFT code, r²SCAN single point with band energies (20 atoms, 32 k-points, bands at 4 k-points): 3 s on one H100 GPU.", "Our DFT code, r²SCAN DFPT permittivity and Born charges with their ground state (20 atoms, 15 k-points): 76 s on one H100 GPU.", "Our DFT code, r²SCAN DFPT Γ-point phonons with their ground state (20 atoms, 15 k-points): 39 min on 16 vCPUs (AMD EPYC).", "pydefect, finite-size charge corrections, 41 runs: 2 to 3 s each on 4 vCPUs, summing to 92 s.", "Its runs, timed or not, include those on the perfect crystal, and any on an element, but not those behind its hull of competing phases."]}}